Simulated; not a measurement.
{"formula": "CoRh2Ga4", "space_group": "R-3m", "property": "magnetic moments under pressure", "method": {"name": "r²SCAN, from cells of slightly less and more volume with the shape and atoms relaxed, at 0 K", "program": "dft", "known_error": "In our tests of r²SCAN on three strongly magnetic metals, the net moment's fall with pressure was within 12% of the measured one in two of them, but three times too small in YFe₂, and in 29 crystals whose d ln m/d ln V was 1 or more, another meta-GGA found no magnetic order in half, and typically differed by a factor of two in the rest."}, "notes": ["The remaining notes are on the crystal's structure and ground state.", "r²SCAN puts the magnetic metals Cr, Fe and Co too low in energy beside many of their compounds, so one that has been made can seem unstable, most of all where that element is among its competing phases.", "r²SCAN can give a metal moments that are too large, or that the real one lacks, and can choose the wrong order."], "caution": "The crystal's structure or ground state is in some doubt; see the notes after the results.", "values": {"log_moment_slope_with_log_volume": 2.92, "hydrostatic_bulk_modulus_GPa": 156}, "structure": {"cell": {"a": 4.169, "c": 20.073}, "sites": [["Co", "3a", 0, 0, 0], ["Rh", "6c", 0, 0, 0.254], ["Ga", "6c", 0, 0, 0.1283], ["Ga", "6c", 0, 0, 0.3807]], "relaxed_in": "r²SCAN", "starting_structure": "a calculated one from the Alexandria database"}, "ground_state": {"method": "r²SCAN", "program": "dft", "energy_above_hull_meV_per_atom": 53, "magnetic_order": "antiferromagnetic"}, "notes_on_the_results": {"notes": ["With 2% less and more volume (steps of 0.02 in ln V), and the shape and atoms relaxed, in the same magnetic order, the pressure changes by +3.28 and −2.97 GPa, which is a bulk modulus of 156 GPa. Each 1% of volume changes a by 0.31% and c by 0.38%.", "The integral of the spin density's size, which is 0.23 μB per atom, changes by −6.14% when squeezed and by +5.56% when stretched, so d ln m/d ln V is 2.92.", "The remaining notes are on the crystal's structure and ground state.", "A non-collinear magnetic order, of which none was calculated, is likely to be lower.", "In its magnetic order, a distortion strains the crystal by up to 0.3% and shifts atoms by up to 0.01 Å, which is averaged out in the structure that is given."]}, "run_times": {"this_property": ["r²SCAN relaxation in a fixed cell, 7 runs (28 atoms, 216 k-points, spin-polarised): from 60 s to 4.6 min (both of those: 2 steps) on 16 vCPUs, summing to 17 min."]}}